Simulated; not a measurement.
{"formula": "YPtSi", "space_group": "Pnma", "property": "optical response and colour of a metal", "method": {"name": "r²SCAN", "program": "dft", "known_error": "In our tests on 21 metals, its reflectance near 633 nm missed the measured one by 4 percentage points in the median, but by 19 to 28 in copper, TiN and AuAl₂, and in an earlier test by 38 in VN."}, "notes": ["The spectrum is that of independent particles, without local fields or spin–orbit coupling. The free electrons' damping isn't calculated, but taken as 0.1 eV. The transitions between bands are smeared by 0.1 eV, and their lifetimes, which would smooth peaks and dips, are left out.", "A reflectance is a flat surface's at normal incidence, and the colour is that of its mirror reflection in daylight. They and ε are means over polarisations. The film is free-standing and has that mean ε, and the sunlight is AM1.5G. The sphere is far smaller than the wavelength, and a value for a range is a mean over photon energy.", "The lowest plasmon is taken as the first energy at which ε₁ rises through zero with an ε₂ under 2, or under 5 if that zero is sharp. The strongest peak of energy loss can lie far higher. Over 8 eV ε₁ often grazes zero, so the plasmon can be many eV wide, and another zero could have counted. Its energy hasn't been tested against measurement.", "The remaining notes are on the crystal's structure and ground state.", "A real form can lie above another if it is made at high pressure or temperature. DFT can also misrank two forms, as r²SCAN puts rutile above anatase, and hcp Co above bcc."], "caution": "The crystal's structure or ground state is in some doubt; see the notes after the results.", "values": {"unscreened_plasma_energy_of_free_electrons_eV": 4.15, "least_unscreened_plasma_energy_over_polarisations_eV": 3.47, "polarisation_of_plasmon_and_onset": "along b", "lowest_plasmon_eV": 16.38, "interband_onset_eV": null, "reflectance_percent": {"450 nm": 40, "550 nm": 43, "633 nm": 44, "650 nm": 44}, "permittivity_at_633_nm": {"ε1": 2.1, "ε2": 14}, "interband_ε2": {"0.5 eV": 35, "0.75 eV": 24, "1 eV": 17, "1.25 eV": 17, "1.5 eV": 19, "2 eV": 14, "3 eV": 11, "5 eV": 9.4}, "colour_CIELAB": {"L*": 72, "a*": 1, "b*": 4, "C*": 4}, "sunlight_absorbed_by_an_opaque_piece_percent": 49, "daylight_through_a_10_nm_film_percent": 35, "width_of_hyperbolic_range_eV": 0.0, "absorption_of_a_small_sphere_in_water_um2_per_um3": {"400 to 700 nm": 17, "700 to 1350 nm": 8.0}, "mean_interband_ε2_from_800_to_2500_nm": 21}, "structure": {"cell": {"a": 7.013, "b": 4.278, "c": 7.45}, "sites": [["Y", "4c", 0.0032, 0.25, 0.2018], ["Pt", "4c", 0.3006, 0.25, 0.916], ["Si", "4c", 0.187, 0.25, 0.5881]], "relaxed_in": "r²SCAN", "starting_structure": "a calculated one from the Materials Project"}, "ground_state": {"method": "r²SCAN", "program": "dft", "energy_above_hull_meV_per_atom": 8, "magnetic_order": "none"}, "notes_on_the_results": {"notes": ["The free electrons' plasma energy is 4.15 eV (3.5 along a, 5.0 along b and 3.8 along c). The plasmon is given for light polarised along b, where the crystal conducts best. That polarisation's ε₁ first rises through zero at 1.72 eV, but with an ε₂ of 10 that is too damped to count as a plasmon. The lowest zero that is sharp, or has little loss, is the plasmon at 16.38 eV.", "For light polarised along b, the ε₂ of the transitions between bands is already over 1 at 0.3 eV, the lowest energy that is looked at, so no onset is given. A clear window, in which it stays under 1 just above the plasmon, is looked for only where the plasmon lies under 5 eV.", "At 633 nm, by axis, ε is −0.24 + 20i along a, 1.4 + 11i along b and 5.1 + 11i along c. Depending on the polarisation, it reflects 54% along a, 41% along b and 38% along c, a contrast of 16 points.", "The absorption of a small sphere of it in water has no strong, clear peak between 0.5 and 5 eV, but rises to 44 μm² per μm³ by 5 eV. The sphere's plasmon needs ε₁ near −3.5 and a small ε₂.", "From 0.81 eV to 1.83 eV, ε₁ is negative for one polarisation and positive for another, and that is the widest of several such stretches. But to count as hyperbolic it has to be larger in size than ε₂ in both, and no such range is 0.05 eV wide. Within that stretch it comes nearest at 1.10 eV, where ε is 14 + 17i along a, −14 + 17i along b and −7.7 + 18i along c.", "The remaining notes are on the crystal's structure and ground state.", "The crystal lies 8 meV per atom above another structure of this formula, one built by analogy with a form of YPdSi, in space group Pmmn."]}, "run_times": {"this_property": ["r²SCAN single point with independent-particle optics (12 atoms, 240 k-points, 106 empty bands): 44 min on 4 vCPUs (AMD EPYC)."]}}